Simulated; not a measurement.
{"formula": "Zr6NiBi2", "space_group": "P-62m", "property": "surface energy and work function", "of": {"face": "(1 0 -1 0)", "termination": "Zr, with Bi at 0.43 Å beneath it as cut"}, "method": {"name": "r²SCAN on a slab", "program": "dft", "known_error": "In our r²SCAN tests, work functions were 0.2 eV too low on average and up to 0.7 (37 faces of 16 crystals), and five elements' mean surface energies within 21% of measurement; compounds' are untested."}, "notes": ["The surface stress is rough: in our test on one face of a metal, it went from 0.8 to 1.9 N/m with the mesh and the thickness.", "The cut breaks 20.5 Zr–Bi (3.05 to 3.08 Å) and 13.7 Zr–Zr (3.45 Å) bonds per nm², for the two new faces together.", "The slab is bare and stoichiometric. A learned potential (PET-OMat) chose its cut and starting positions, from which r²SCAN relaxed it. A reconstruction may have been missed, and no other thickness was tried.", "The values leave out spin–orbit coupling."], "values": {"surface_energy_J_per_m2": 1.38, "work_function_eV": 3.88, "tensile_surface_stress_averaged_over_directions_N_per_m": 0.1, "outer_atoms_move_out_from_slab_middle_A": {"Zr": -0.39}}, "structure": {"cell": {"a": 7.87, "c": 3.718}, "sites": [["Zr", "3f", 0.3957, 0, 0], ["Zr", "3g", 0.7646, 0, 0.5], ["Ni", "1a", 0, 0, 0], ["Bi", "2d", "1/3", "2/3", 0.5]], "relaxed_in": "r²SCAN", "starting_structure": "a calculated one from the Materials Project", "slab": {"atoms": 18, "thickness_A": 13.6, "surface_cell": {"a": 3.72, "b": 7.87, "gamma": 90.0}}}, "ground_state": {"method": "r²SCAN", "program": "dft", "energy_above_hull_meV_per_atom": 0, "magnetic_order": "none"}, "run_times": {"this_property": ["The learned potential PET-OMat, first guess at the structure, which DFT may not use (9 atoms): 11 s on 4 vCPUs (Intel Xeon).", "The learned potential PET-OMat, screening and relaxations of candidate slabs, 3 runs (at most 112 atoms): from 36 s (1 face) to 4.6 min (9 faces) on 16 vCPUs, summing to 6.0 min.", "r²SCAN relaxation in a fixed cell, 2 runs (cell with vacuum): 42 s (18 atoms, 50 k-points, 5 steps) and 46 s (27 atoms, 25 k-points, 6 steps) on 16 vCPUs (Intel Xeon).", "r²SCAN relaxation in a fixed cell (27 atoms, 30 k-points, cell with vacuum, 6 steps): 1.9 min on 4 vCPUs (Intel Xeon 6975P-C).", "r²SCAN single point, 2 runs (cell with vacuum): 34 s (18 atoms, 105 k-points) and 41 s (27 atoms, 49 k-points) on 16 vCPUs (Intel Xeon).", "r²SCAN single point, 4 runs: from 53 s (9 atoms, 882 k-points) to 3.7 min (27 atoms, 60 k-points, cell with vacuum) on 4 vCPUs (Intel Xeon), summing to 6.9 min.", "Together these used 2.9 vCPU-hours.", "These runs were for 3 cuts of its faces together."]}}